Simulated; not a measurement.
{"formula": "In4Sn3O12", "space_group": "P1", "property": "large polarons", "method": {"name": "r²SCAN, by Fröhlich's model and Feynman's solution of it, from the band masses, the Born charges and the vibrations at Γ", "program": "dft", "known_error": "In our tests on six simple semiconductors and halides, the electrons' coupling lay within 20% of the value that follows from measurements in five (listed by Devreese, arXiv:cond-mat/0004497) and was half of it in CuCl (whose measured phonon we took from memory), and holes, edges of d or f bands and compounds of Pb, Bi or Po weren't tested."}, "notes": ["Spin–orbit coupling is left out. Where an edge is made of the levels of In or Sn, other than s levels, it can change that carrier's mass severalfold, and the other values change with the mass.", "Masses are in electron masses, at the polar phonons' energy from each band edge, and α is the Fröhlich coupling. The model leaves out short-range forces, which can trap a carrier whatever its α.", "Here k is in the reciprocal vectors of the cell that is given.", "The remaining notes are on the crystal's structure and ground state.", "The gap of an oxide of Zn, Cd, In or tetravalent Sn in r²SCAN is often half the real one."], "caution": "Some of these results are doubtful; see the notes after them.", "structure": {"cell": {"a": 6.214, "b": 6.28, "c": 12.418, "alpha": 99.69, "beta": 99.26, "gamma": 99.4}, "sites": [["In", "1a", 0, 0, 0], ["In", "1a", 0.0014, 0.0001, 0.5053], ["In", "1a", 0.0874, 0.2599, 0.2806], ["In", "1a", 0.2528, 0.5538, 0.0445], ["In", "1a", 0.5366, 0.1795, 0.6495], ["In", "1a", 0.7051, 0.4706, 0.9129], ["In", "1a", 0.7098, 0.4728, 0.4164], ["In", "1a", 0.79, 0.7312, 0.6952], ["Sn", "1a", 0.0821, 0.2639, 0.7804], ["Sn", "1a", 0.2546, 0.5438, 0.5466], ["Sn", "1a", 0.3961, 0.8681, 0.8461], ["Sn", "1a", 0.3989, 0.8659, 0.3477], ["Sn", "1a", 0.5314, 0.1893, 0.147], ["Sn", "1a", 0.7909, 0.7311, 0.1917], ["O", "1a", 0.0806, 0.9118, 0.2917], ["O", "1a", 0.0861, 0.9382, 0.8072], ["O", "1a", 0.2168, 0.2991, 0.6443], ["O", "1a", 0.2191, 0.2773, 0.1373], ["O", "1a", 0.2939, 0.5526, 0.8727], ["O", "1a", 0.2999, 0.5591, 0.3832], ["O", "1a", 0.3417, 0.9788, 0.5006], ["O", "1a", 0.3511, 0.9564, 0.01], ["O", "1a", 0.4379, 0.7722, 0.684], ["O", "1a", 0.4612, 0.7522, 0.1928], ["O", "1a", 0.4808, 0.1815, 0.8179], ["O", "1a", 0.4924, 0.1754, 0.3099], ["O", "1a", 0.5633, 0.452, 0.5561], ["O", "1a", 0.5738, 0.4406, 0.0571], ["O", "1a", 0.7076, 0.8056, 0.8861], ["O", "1a", 0.7156, 0.8106, 0.3901], ["O", "1a", 0.7977, 0.0399, 0.1412], ["O", "1a", 0.808, 0.4504, 0.2523], ["O", "1a", 0.8265, 0.0466, 0.6458], ["O", "1a", 0.8275, 0.4453, 0.7567], ["O", "1a", 0.9671, 0.6919, 0.0608], ["O", "1a", 0.9795, 0.2852, 0.9337], ["O", "1a", 0.9858, 0.6834, 0.5573], ["O", "1a", 0.9874, 0.2875, 0.4392]], "relaxed_in": "r²SCAN", "starting_structure": "a calculated one from the Materials Project"}, "values": {"electron_frohlich_coupling": 1.21, "electron_polaron_binding_meV": 69, "electron_polaron_mass_m_e": 0.25, "hole_frohlich_coupling": null, "hole_polaron_binding_meV": null, "hole_polaron_mass_m_e": null, "mean_longitudinal_polar_phonon_meV": 56}, "ground_state": {"method": "r²SCAN", "program": "dft", "energy_above_hull_meV_per_atom": 39, "magnetic_order": "none"}, "notes_on_the_results": {"notes": ["ε∞ is 4.41 and ε₀ is 17.3, and 1/ε∞ − 1/ε₀, as a mean over directions, is 0.169. The longitudinal polar modes that screen most lie between 24 and 85 meV. One mean stands for them only roughly.", "Electrons, at Γ: the conductivity mass is 0.20, and α uses ⟨√m⟩² = 0.20. Summed over the polar modes, α is 1.21, and with a mean phonon of 56 meV the length √(ħ/2mω) is 18.6 Å. The polaron is bound by 68.9 meV, and its mass is 0.25.", "Holes, at the zone-boundary point k = (0, 0.5, 0): the conductivity mass is 6.5, and α uses ⟨√m⟩² = 14. Summed over the polar modes, α is 10.04, and with a mean phonon of 56 meV the length √(ħ/2mω) is 2.2 Å. The polaron is bound by 761 meV, and its mass is 1400. With the band's anisotropy, the coupling is taken to add to the polaron's mass as α = 11.37 would in a round band. By direction and band, the masses run from about 3.2 to 36 or more, so one mass stands for them only roughly. The polaron's binding and mass are unsure, since so strongly coupled a carrier may well trap itself and hop, which a large polaron's model doesn't describe. None of these numbers for the holes counts as a value, since in r²SCAN another valley at a point near k = (0.43, 0.2, 0.23), or a flat stretch of the band, lies within 0.05 eV of their edge, and the model leaves that out."]}, "run_times": {"this_property": ["r²SCAN DFPT Γ-point phonons, permittivity and Born charges with their ground state (38 atoms, 40 k-points, further k-points of its own for the field's response): 16 min on 16 vCPUs (AMD EPYC).", "r²SCAN single point with band energies, 5 runs (38 atoms, 24 k-points): from 13 s (bands at 7 k-points) to 2.1 min (bands at 189 k-points) on 16 vCPUs (AMD EPYC), summing to 5.5 min.", "Together these used 5.6 vCPU-hours."]}}